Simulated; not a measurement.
{"formula": "Hg2BrF", "space_group": "Cm", "property": "relaxed structure and formation energy", "method": {"name": "r²SCAN+rVV10", "program": "our DFT code", "known_error": "On layered crystals in our tests, it missed measured formation enthalpies by 0.08 eV per atom and volumes by 1.9% on average. Its competing phases and elements may have used any of our builds. Put on one zero, their energies agreed within 0.13 meV per atom in nine of ten, but about one magnetic run in fifty ended in another state."}, "notes": ["A learned potential took the relaxation's first steps, and DFT finished it. No distortion of lower symmetry was looked for, except any that an order of spins or orbitals brings, so the crystal may be unstable against one.", "The values with spin–orbit coupling rest on a further run, with no atom moved. All the others leave it out. In our tests on six compounds, our DFT code and VASP differed by 0.01 eV per atom on average in the coupling's effect on the formation energy.", "The hull is built from a list of measured and predicted phases of these elements, in the same method. Most of those were relaxed by a learned potential and then loosely by DFT, which in a few left the potential's cell as it was.", "A label such as Hg1 counts that element's sites, in the structure's order.", "The formation energy is relative to solid Hg, solid Br₂ and F₂ molecules.", "The gap of a halide in r²SCAN+rVV10 is typically 25 to 35% too narrow, by our tests."], "structure": {"cell": {"a": 11.509, "b": 4.071, "c": 4.58, "beta": 104.28}, "sites": [["Hg", "2a", 0, 0, 0], ["Hg", "2a", 0.229, 0, 0.1576], ["Br", "2a", 0.4481, 0, 0.4784], ["F", "2a", 0.8079, 0, 0.915]], "relaxed_in": "r²SCAN+rVV10", "before_relaxation": {"source": "a calculated one from the Alexandria database", "space_group": "Cm", "cell": {"a": 11.576, "b": 4.391, "c": 4.814, "beta": 105.46}, "sites": [["Hg", "2a", 0, 0, 0], ["Hg", "2a", 0.2336, 0, 0.1651], ["Br", "2a", 0.4539, 0, 0.4808], ["F", "2a", 0.8074, 0, 0.9314]]}}, "values": {"formation_energy_eV_per_atom": -0.861, "energy_above_hull_meV_per_atom": 74, "cohesive_energy_eV_per_atom": 1.82, "band_gap_eV": 2.01, "gap_is_direct": false, "least_direct_gap_eV": 2.58, "density_g_per_cm3": 7.99, "volume_Å3_per_atom": 25.99, "magnetic_order": "none", "formation_energy_with_spin_orbit_eV_per_atom": -0.85, "band_gap_with_spin_orbit_eV": 2.01, "least_direct_gap_with_spin_orbit_eV": 2.5, "dimensions_of_bonding": 2, "is_polar": true, "nearest_neighbours_Å": {"Hg–F": 2.15, "Hg–Hg": 2.56, "Hg–Br": 2.59}, "neighbours": {"Hg1": "1 F at 2.15 Å, 1 Hg at 2.56 Å (F–Hg–Hg 174°) and 4 Br (2 at 3.08 and 2 at 3.15 Å)", "Hg2": "1 Hg at 2.56 Å, 1 Br at 2.59 Å and 2 F at 2.59 Å [HgBrF₂, with angles of 81 and 104°]", "Br": "5 Hg (1 at 2.59, 2 at 3.08 and 2 at 3.15 Å)", "F": "3 Hg (1 at 2.15 and 2 at 2.59 Å)"}, "lowest_mixture_of_other_formulas": [{"formula": "HgBr", "space_group": "I4/mmm", "share_of_atoms": 0.5, "formation_energy_eV_per_atom": -0.492, "structure_is_from": "the Materials Project"}, {"formula": "HgF", "space_group": "I4/mmm", "share_of_atoms": 0.5, "formation_energy_eV_per_atom": -1.377, "structure_is_from": "the Materials Project"}], "energy_above_that_mixture_meV_per_atom": 74}, "notes_on_the_results": {"notes": ["Through its 4 Br and 1 F, Hg1 shares edges with 6 Hg, and corners with 6 Hg (Hg–Br–Hg 115 to 159°). Through its 1 Br and 2 F, Hg2 shares edges with 2 Hg, and corners with 4 Hg (Hg–F/Br–Hg 104 to 115°).", "The strongest bonds, judged by their lengths, form layers, and the shortest contact between those is Hg–Br at 3.08 Å.", "Another structure of this formula, one from Alexandria in space group Cm too but with its atoms arranged differently, lies 15 meV per atom below the crystal. That structure has a formation energy of −0.876 eV per atom and 25.1 Å³ per atom, and is listed with 8 atoms in its primitive cell. On its own mesh of k-points, that structure's gap is 1.8 eV in r²SCAN+rVV10.", "No moments survive from a start with parallel spins.", "The band gap is indirect, from the zone-boundary point k = (0, 0, 0.5) to the zone-boundary point k = (1, 0, 0). The least direct gap lies at a point near k = (1.05, 0.07, −0.09). Here k is in the reciprocal axes of the conventional cell."]}, "run_times": {"relaxation_and_ground_state": ["The learned potential PET-MAD, first guess at the structure, which DFT may not use (4 atoms): 11 s on 4 vCPUs (Intel Xeon).", "Our DFT code, r²SCAN+rVV10 single point, 2 runs (4 atoms): 10 s (60 k-points) and 12 s (100 k-points, spin-polarised) on 4 vCPUs (Intel Xeon).", "Our DFT code, r²SCAN+rVV10 relaxation (4 atoms, 100 k-points, 10 steps): 39 s on 4 vCPUs (Intel Xeon).", "Our DFT code, r²SCAN+rVV10 relaxation (4 atoms, 360 k-points, 2 steps): 5 s on 16 vCPUs (AMD EPYC).", "Our DFT code, r²SCAN+rVV10 single point with band energies, 5 runs (4 atoms, 100 k-points): from 11 s (bands at 15 k-points) to 16 s (bands at 156 k-points) on 4 vCPUs (Intel Xeon), summing to 70 s.", "Our DFT code, r²SCAN+rVV10+SOC single point with band energies (4 atoms, 60 k-points, bands at 13 k-points): 24 s on 4 vCPUs (Intel Xeon).", "Together these used 12 vCPU-minutes."]}}